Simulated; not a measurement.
{"material": "amorphous Lu₄₀Hf₃₇Al₂₃ oxide", "family": "amorphous high-κ oxides", "design": {"base": "Al", "second": "Hf", "second_percent": 37, "third": "Lu", "third_percent": 40, "fourth": null, "fourth_percent": 0, "nitrogen": 0}, "nominal_atomic_percent": {"Al": 8.57, "Hf": 13.78, "Lu": 14.9, "O": 62.76}, "method": "One cell of this glass, which learned potentials quenched from the melt and DFT then relaxed. One cell's values scatter about the glass's. Springs kept the hot anions from pairing. So fast a quench leaves more disorder than a real glass has, and the composition may really crystallise or unmix. VASP then calculated the cells in r²SCAN+rVV10 at one k-point, without spin. A cell counts as relaxed if no force is over 0.15 eV/Å. A learned potential proposes how the ions follow a strain or a field, and directions in which it slides are pinned. That can leave one cell's modulus a fifth too high. The moduli are Voigt's averages, an upper bound. Neighbours are counted within 1.32 times the cation's usual distance to its three nearest anions, and their means are over the cations. The mean bond length averages each kind of bond's median. The formation energy is from the elements' crystals and molecules, whose runs had their own cutoff and k-meshes, with no correction. The electrons' responses are plain r²SCAN's. The spectrum is of independent electrons on a finer mesh, with the empty bands raised by HSE06's shift. Tauc's line is fitted where α is 30,000 to 200,000 per cm, and no gap is given where it ends well below the cells' lowest transitions. The index is at 633 nm, from ε∞ in a finite field, with that spectrum's dispersion.", "check_against_measurements": {"summary": "Against measurements on dense films and bulk glasses of oxides and oxynitrides, this method's mean error, and its root-mean-square error in a change, were: density 1% low and 5% (45 cases); Young's modulus 18% low and 21% (29 cases); index 1% high and 3% (34 cases); dielectric constant κ 3% low and 37% (76 cases); Tauc gap 13% low and 23% (31 cases, and 1 with no value). Over amorphous materials of all sorts, they were 1% high and 2% for 50 bond lengths, and 1% high and 13% for 53 coordination numbers. No formation energy or thermal conductivity was compared.", "properties": {"density": {"bar": "met", "least_change_taken_as_resolved": "12%"}, "Young's modulus": {"bar": "missed, with an error in a change of 21% (23% among films), against a bar of 11% and 64% for predicting no change", "least_change_taken_as_resolved": "26%"}, "refractive index": {"bar": "missed, with an error in a change of 4.1% among films, against a bar of 3.5% and 19% for predicting no change", "least_change_taken_as_resolved": "7%"}, "dielectric constant κ": {"bar": "missed, with an error in a change of 37% (45% among films), against a bar of 15% and 90% for predicting no change", "least_change_taken_as_resolved": "57%"}, "Tauc gap": {"bar": "missed, with an error in a change of 23%, against a bar of 9% and 39% for predicting no change", "least_change_taken_as_resolved": "26%"}, "mean bond length": {"bar": "missed, with an error in a change of 2.7% among films, against a bar of 2% and 22% for predicting no change", "least_change_taken_as_resolved": "4%"}, "mean coordination number": {"bar": "missed, with an error in a change of 13% (15% among films), against a bar of 10% and 69% for predicting no change", "least_change_taken_as_resolved": "17%"}}}, "atoms_in_the_cell": {"Al": 9, "Hf": 14, "Lu": 15, "O": 64}, "density_g_per_cm3": 8.222, "youngs_modulus_gpa": 132.8, "mean_coordination": 5.789, "mean_bond_length_angstrom": 2.109, "formation_energy_ev_per_atom": -3.65, "bulk_modulus_gpa": 111.514, "shear_modulus_gpa": 51.017, "failures": [], "structure_from_the_learned_potential": {"cubic_cell_side_angstrom": 10.943, "positions_angstrom": {"Al": [[10.139, 5.499, 3.836], [1.094, 0.222, 9.088], [1.315, 6.995, 8.596], [4.123, 3.607, 7.801], [7.129, 4.167, 3.767], [3.674, 0.557, 3.647], [8.828, 7.312, 1.491], [4.464, 7.363, 7.893], [5.844, 3.251, 10.469]], "Hf": [[9.379, 0.239, 2.931], [9.901, 10.686, 6.336], [6.929, 5.169, 8.114], [9.9, 9.489, 10.132], [2.123, 10.438, 1.215], [3.715, 3.701, 4.271], [1.088, 3.882, 9.181], [1.191, 5.55, 6.084], [6.505, 8.237, 10.397], [3.347, 2.553, 1.023], [2.704, 7.195, 3.228], [4.288, 0.215, 9.488], [3.03, 7.518, 10.928], [6.373, 9.406, 6.715]], "Lu": [[0.681, 2.576, 3.551], [9.485, 6.253, 9.381], [0.008, 8.525, 3.139], [5.524, 5.849, 1.688], [8.92, 3.864, 0.922], [1.088, 5.185, 1.273], [2.411, 9.357, 6.228], [5.149, 6.554, 5.186], [2.33, 1.516, 6.769], [9.03, 2.054, 8.976], [8.76, 7.495, 5.575], [5.723, 1.449, 5.704], [6.055, 9.241, 3.232], [7.209, 0.727, 0.561], [9.01, 3.12, 5.731]], "O": [[9.034, 1.738, 1.677], [7.292, 4.535, 2.066], [3.063, 7.493, 8.885], [5.95, 8.119, 8.439], [10.922, 4.145, 5.064], [10.667, 6.623, 5.278], [10.561, 10.464, 8.331], [9.635, 9.594, 4.515], [0.318, 10.648, 2.452], [6.254, 10.479, 5.005], [3.139, 6.122, 1.521], [0.296, 5.48, 8.006], [4.675, 2.031, 3.641], [5.475, 4.854, 3.896], [3.575, 0.302, 5.404], [0.702, 10.451, 10.668], [1.669, 7.362, 6.868], [9.755, 8.827, 1.225], [2.45, 4.225, 7.624], [0.923, 10.942, 6.076], [8.059, 3.611, 7.663], [5.143, 1.637, 10.853], [4.164, 10.174, 2.635], [4.573, 3.259, 6.133], [3.412, 9.51, 10.726], [5.079, 5.83, 7.251], [4.954, 7.01, 10.846], [5.996, 10.129, 10.483], [8.457, 5.004, 4.601], [5.613, 0.053, 7.696], [2.444, 1.191, 2.455], [2.144, 2.759, 5.057], [5.397, 3.935, 8.941], [2.97, 5.727, 4.829], [2.567, 10.611, 8.25], [9.938, 1.444, 4.464], [4.841, 3.969, 0.793], [2.738, 0.983, 10.79], [9.708, 6.0, 0.637], [4.738, 7.399, 3.234], [10.125, 3.816, 9.893], [0.847, 6.338, 3.054], [8.318, 6.41, 7.407], [8.375, 9.315, 6.845], [10.475, 4.132, 2.495], [4.4, 8.34, 6.396], [8.71, 0.21, 10.132], [10.917, 7.927, 9.228], [0.787, 1.95, 8.561], [2.483, 3.743, 2.586], [3.762, 1.955, 8.367], [1.546, 6.046, 10.215], [7.412, 5.561, 9.938], [7.043, 7.601, 1.44], [7.521, 2.716, 10.5], [1.899, 8.388, 1.594], [6.732, 7.903, 5.071], [7.528, 10.506, 2.349], [1.936, 3.521, 0.009], [7.207, 2.674, 4.703], [8.418, 8.108, 9.968], [9.259, 7.032, 3.191], [1.932, 8.685, 4.276], [8.935, 1.329, 6.963]]}}, "structure_relaxed_by_dft": {"cubic_cell_side_angstrom": 10.888, "positions_angstrom": {"Al": [[10.069, 5.428, 3.83], [1.087, 0.238, 9.027], [1.329, 6.98, 8.499], [4.193, 3.721, 7.643], [7.04, 4.071, 3.724], [3.69, 0.649, 3.577], [8.796, 7.257, 1.487], [4.409, 7.289, 7.853], [5.82, 3.243, 10.42]], "Hf": [[9.281, 0.22, 2.953], [9.829, 10.673, 6.273], [6.869, 5.211, 8.13], [9.847, 9.455, 10.074], [2.075, 10.413, 1.219], [3.694, 3.713, 4.158], [1.121, 3.899, 9.17], [1.205, 5.454, 6.029], [6.495, 8.143, 10.349], [3.388, 2.539, 1.118], [2.69, 7.174, 3.22], [4.298, 0.176, 9.489], [2.987, 7.495, 10.87], [6.42, 9.257, 6.724]], "Lu": [[0.645, 2.503, 3.534], [9.494, 6.211, 9.314], [0.013, 8.477, 3.12], [5.501, 5.838, 1.671], [8.878, 3.836, 0.9], [1.072, 5.143, 1.271], [2.437, 9.346, 6.192], [5.129, 6.469, 5.167], [2.316, 1.617, 6.759], [9.003, 2.014, 8.928], [8.75, 7.433, 5.529], [5.658, 1.383, 6.113], [6.009, 9.223, 3.306], [7.139, 0.722, 0.584], [8.864, 3.092, 5.726]], "O": [[8.964, 1.741, 1.718], [7.243, 4.468, 2.032], [3.032, 7.537, 8.83], [5.993, 7.856, 8.368], [10.815, 4.084, 5.077], [10.636, 6.553, 5.255], [10.473, 10.499, 8.284], [9.554, 9.521, 4.504], [0.259, 10.616, 2.441], [6.243, 10.455, 5.109], [3.125, 6.11, 1.522], [0.33, 5.465, 7.934], [4.516, 2.178, 3.117], [5.432, 4.85, 3.791], [3.658, 0.466, 5.347], [0.69, 10.448, 10.611], [1.729, 7.301, 6.774], [9.704, 8.773, 1.207], [2.443, 4.1, 7.549], [0.929, 0.046, 6.047], [7.957, 3.609, 7.673], [5.146, 1.625, 10.79], [4.171, 10.173, 2.622], [4.612, 3.336, 5.962], [3.382, 9.476, 10.673], [4.91, 5.693, 7.233], [4.901, 6.982, 10.761], [5.953, 10.024, 10.453], [8.354, 4.949, 4.567], [5.648, 10.754, 7.809], [2.316, 1.161, 2.497], [2.132, 2.806, 5.015], [5.36, 3.956, 8.923], [2.97, 5.696, 4.775], [2.582, 10.608, 8.215], [9.825, 1.381, 4.539], [4.812, 3.978, 0.769], [2.774, 1.003, 10.777], [9.702, 5.97, 0.64], [4.716, 7.393, 3.245], [10.091, 3.823, 9.828], [0.842, 6.305, 3.061], [8.31, 6.352, 7.37], [8.415, 9.216, 6.848], [10.386, 4.095, 2.512], [4.409, 8.287, 6.376], [8.636, 0.197, 10.099], [0.025, 7.933, 9.157], [0.822, 1.966, 8.529], [2.358, 3.755, 2.558], [4.061, 1.909, 8.045], [1.55, 5.995, 10.113], [7.389, 5.559, 9.952], [7.024, 7.536, 1.418], [7.494, 2.699, 10.436], [1.869, 8.362, 1.588], [6.709, 7.846, 5.071], [7.469, 10.42, 2.35], [1.968, 3.5, 0.016], [7.045, 2.616, 4.721], [8.401, 8.064, 9.879], [9.203, 6.974, 3.188], [1.941, 8.704, 4.24], [8.68, 1.258, 6.941]]}}, "run_times": ["melt and quench on the learned potential PET-MAD-S 1.6 (with VASP's single points, to correct its pressure), 6 runs (102 atoms): 10,967 to 13,220 s each on 4 vCPUs (AMD EPYC).", "r²SCAN+rVV10 relaxation in VASP, 6 runs (102 atoms): 1,483 to 3,365 s each on 16 vCPUs (AMD EPYC, Intel Xeon).", "r²SCAN response to a field in VASP, 4 runs (102 atoms): 1,562 to 7,819 s each on 16 vCPUs (AMD EPYC, Intel Xeon).", "r²SCAN+rVV10 force constants in VASP, 4 runs (102 atoms): 890 to 2,291 s each on 16 vCPUs (AMD EPYC, Intel Xeon).", "r²SCAN+rVV10 elastic constants in VASP, 6 runs (102 atoms): 1,748 to 3,504 s each on 16 vCPUs (AMD EPYC, Intel Xeon).", "HSE06 levels in VASP, 4 runs (102 atoms): 334 to 1,114 s each on 16 vCPUs (AMD EPYC, Intel Xeon).", "r²SCAN optical spectrum in VASP, 4 runs (102 atoms): 1,200 to 2,764 s each on 16 vCPUs (AMD EPYC, Intel Xeon)."]}